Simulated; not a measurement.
{"formula": "Rb3BAs2", "space_group": "C2/c", "property": "Bader charges", "method": {"name": "r²SCAN+rVV10, with Bader's analysis of the density", "program": "our DFT code", "known_error": "In our tests on over 100 crystals, our DFT code's and VASP's mean charges of an element differed by 0.01 e in the median, and by about 0.3 e at most, in perchlorates, where our DFT code's match a calculation with all the electrons."}, "notes": ["A Bader charge is not an oxidation state: in a salt it's usually smaller, and in an alloy it also counts how the atoms share the space.", "Our own script averages the atoms' charges, and gives any maximum of the density on a bond between two like atoms of a non-metal or metalloid to those atoms.", "The remaining notes are on the crystal's structure and ground state.", "The gap in r²SCAN+rVV10 is typically 20 to 30% too narrow, by our tests."], "structure": {"cell": {"a": 9.693, "b": 9.356, "c": 9.621, "beta": 111.25}, "sites": [["Rb", "4e", 0, 0.1502, 0.25], ["Rb", "8f", 0.2058, 0.447, 0.9833], ["B", "4e", 0, 0.7833, 0.25], ["As", "8f", 0.126, 0.2201, 0.6421]], "relaxed_in": "r²SCAN+rVV10", "starting_structure": "a calculated one from the Materials Project"}, "values": {"mean_charges_e": {"Rb": 0.76, "B": -0.29, "As": -1.0}, "mean_basin_volumes_Å3": {"Rb": 30.4, "B": 16.1, "As": 46.6}}, "ground_state": {"method": "r²SCAN+rVV10", "program": "our DFT code", "energy_above_hull_meV_per_atom": 0, "magnetic_order": "none"}, "run_times": {"this_property": ["Our DFT code, r²SCAN+rVV10 single point with Bader charges (12 atoms, 96 k-points): 16 s on 16 vCPUs (AMD EPYC)."]}}